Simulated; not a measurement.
{"formula": "KNb3O6(TeO3)2", "space_group": "Pbcm", "property": "electric field gradients and quadrupole couplings", "method": {"name": "r²SCAN", "program": "dft", "known_error": "In our tests on 74 crystals, 83 quadrupole couplings of various elements lay typically 10% from the measured ones, and within 25% four times in five, though small ones can be far off."}, "notes": ["The gradients are for atoms at rest. Vzz is the tensor's principal value of largest size. A coupling is the size of eQVzz/h, for the isotope's tabulated quadrupole moment Q (Stone, IAEA, INDC(NDS)-0833, 2021). A site's number counts its element's sites in the structure's order.", "Spin–orbit coupling is left out, which can move the gradients at and beside Te. In our tests it moved some heavy elements' by next to nothing, and Bi's in Bi₂Se₃ by over half.", "The remaining notes are on the crystal's structure and ground state.", "The gap in r²SCAN is typically 20 to 30% too narrow, by our tests."], "caution": "Some of these results are doubtful; see the notes after them.", "values": {"sites": {"K": {"Vzz_1e21_V_per_m2": 0.89, "asymmetry": 0.93, "isotope": "39K", "quadrupole_coupling_size_MHz": 1.3, "highest_NQR_line_MHz": 0.735}, "Nb1": {"Vzz_1e21_V_per_m2": 1.2, "asymmetry": 0.59, "Vzz_axis": "at 61° to its shortest bond (to O)", "isotope": "93Nb", "quadrupole_coupling_size_MHz": 9.27, "highest_NQR_line_MHz": 1.5}, "Nb2": {"Vzz_1e21_V_per_m2": 4.65, "asymmetry": 0.3, "Vzz_axis": "at 85° to its shortest bond (to O)", "isotope": "93Nb", "quadrupole_coupling_size_MHz": 36.0, "highest_NQR_line_MHz": 5.95}, "Te": {"Vzz_1e21_V_per_m2": -45.5, "asymmetry": 0.11}, "O1": {"Vzz_1e21_V_per_m2": -3.65, "asymmetry": 0.57, "isotope": "17O", "quadrupole_coupling_size_MHz": 2.26, "highest_NQR_line_MHz": 0.642}, "O2": {"Vzz_1e21_V_per_m2": -0.53, "asymmetry": 0.5, "isotope": "17O", "quadrupole_coupling_size_MHz": 0.327, "highest_NQR_line_MHz": 0.094}, "O3": {"Vzz_1e21_V_per_m2": 0.7, "asymmetry": 0.86, "isotope": "17O", "quadrupole_coupling_size_MHz": 0.435, "highest_NQR_line_MHz": 0.118}, "O4": {"Vzz_1e21_V_per_m2": 10.3, "asymmetry": 0.31, "isotope": "17O", "quadrupole_coupling_size_MHz": 6.36, "highest_NQR_line_MHz": 1.87}, "O5": {"Vzz_1e21_V_per_m2": -2.92, "asymmetry": 0.44, "isotope": "17O", "quadrupole_coupling_size_MHz": 1.81, "highest_NQR_line_MHz": 0.523}, "O6": {"Vzz_1e21_V_per_m2": 9.75, "asymmetry": 0.23, "isotope": "17O", "quadrupole_coupling_size_MHz": 6.04, "highest_NQR_line_MHz": 1.79}, "O7": {"Vzz_1e21_V_per_m2": 11.1, "asymmetry": 0.38, "isotope": "17O", "quadrupole_coupling_size_MHz": 6.85, "highest_NQR_line_MHz": 2.0}}}, "structure": {"cell": {"a": 4.019, "b": 14.945, "c": 17.484}, "sites": [["K", "4d", 0.233, 0.0719, 0.25], ["Nb", "4d", 0.2351, 0.7937, 0.25], ["Nb", "8e", 0.2328, 0.6501, 0.0697], ["Te", "8e", 0.3846, 0.0865, 0.5974], ["O", "4c", 0.7063, 0.25, 0], ["O", "4d", 0.2145, 0.3006, 0.25], ["O", "8e", 0.2142, 0.1458, 0.0679], ["O", "8e", 0.2839, 0.5664, 0.5232], ["O", "8e", 0.2902, 0.7075, 0.1682], ["O", "8e", 0.2898, 0.6035, 0.6736], ["O", "8e", 0.2999, 0.531, 0.1298]], "relaxed_in": "r²SCAN", "starting_structure": "a calculated one from the Materials Project"}, "ground_state": {"method": "r²SCAN", "program": "dft", "energy_above_hull_meV_per_atom": 0, "magnetic_order": "none"}, "notes_on_the_results": {"notes": ["By Löwdin's projections, Nb1's d orbitals hold 3.03 electrons, and dxy + dx²−y² − (dxz + dyz)/2 − dz² is +0.02, with z along the axis of Vzz; Nb2's d orbitals hold 3.02 electrons, and dxy + dx²−y² − (dxz + dyz)/2 − dz² is +0.09, with z along the axis of Vzz. These counts move charge from anions to cations, so they compare only between sites with like neighbours, and to about 0.03 electron. A positive imbalance makes Vzz more positive, but uneven p orbitals, which aren't counted, often outweigh it.", "Where the asymmetry is near 1, Vzz's sign and axis say little."]}, "run_times": {"this_property": ["r²SCAN single point with electric field gradients (72 atoms, 40 k-points): 29 s on 16 vCPUs (AMD EPYC).", "r²SCAN single point (72 atoms, 40 k-points): 39 s on 16 vCPUs (AMD EPYC).", "Together these used 18 vCPU-minutes."]}}